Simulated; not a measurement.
{"step": "CHCCHCHCHO* + O* → CHCCHCHCO* + OH*", "face": "Mo(110)", "about": "Part of a network of reactions for the thermal atomic layer deposition of Mo on itself. The slab was cut from the crystal at rev-vdW-DF2's lattice (a = 3.149 Å), and is 6.7 Å thick, with its lowest 50% of atoms held. In rev-vdW-DF2's tests of this slab with Cl, CO and an adatom, a finer k-mesh than the energies' moved an energy of adsorption by up to 0.03 eV (1.5%), a wider cell (where the site was the same) by 0.02 eV (0.8%), and more held layers by 0.02 eV (0.9%), where the percentages are of those energies' mean size. ", "method": "Plane-wave PAW DFT in our DFT code. rev-vdW-DF2 made the structures and vibrations, from starts that learned potentials proposed, and r²SCAN+rVV10, optB88-vdW and RPBE are single points on those structures. optB88-vdW is close kin to rev-vdW-DF2, so their agreement shows little, and RPBE has no dispersion, so it binds large fragments too weakly. A star marks what is adsorbed. Each fragment is alone in its cell on a clean face, where a film that grows is crowded and rough. Energies are electronic, with no zero-point energy unless they say so. The slab is Mo64, with its lowest 32 atoms held, in a cell of 1.12 nm² by 22.5 Å, with a dipole correction. Its k-mesh is 2×2 shifted for structures and 3×3 for energies, which are extrapolated from a Gaussian smearing of 0.2 eV. Each energy had a search for lower electronic states. rev-vdW-DF2's also tested for a magnet, and the other methods have spin only where it found one. Wavenumbers are with the slab held still, so by the reduced mass the stretch of a bond to one of its atoms is too low, by up to about half where that atom is much the lighter. Reactants and products are each at their lowest found, and apart, from runs that aren't among those timed here. Atoms count as bonded within 1.22 times the sum of their covalent radii plus 0.1 Å, and hollows of different stacking aren't told apart.", "search": "The learned potential PET-MAD began 18 scans and 40 guesses with the bonds half made, and refined the lowest, which it also tried at 24 other places. Another learned potential climbed from 32 copies of the lowest tops. DFT tried 2 of the lowest paths, and a lower one may exist. Moves between sites and conformers are taken to be faster than the step. One calculator jumped between all these structures, which is the likely cause of any warning on its trajectory's energy.", "known_errors": ["Against 15 barriers of small molecules on Ru, Rh, Ir and NiAl, derived from measurements (three are those of functionals that match molecular beams, one of them RPBE), the mean absolute error was 0.41 eV (46% of the mean size) in rev-vdW-DF2, 0.50 (55%) in r²SCAN+rVV10, 0.35 (39%) in optB88-vdW and 0.16 (18%) in RPBE. On average rev-vdW-DF2 put the 7 from the gas 0.56 eV (77%) too low, the 5 splittings on the surface 0.29 eV (31%) too low and the 3 recombinations 0.28 eV (22%) too high. In rev-vdW-DF2, 29 differences between them of over 0.2 eV (0.87 on average) were 58% off, and 86% had the right sign. So rev-vdW-DF2 missed our pass mark (0.2 eV and 25%, with differences under 50% off and 85% right in sign). RPBE met it. Trends between faces are barely tested. No measured case had a halogen, a precursor or a large ligand, or was on Mo or a silicide.", "A random 162 steps were searched again on PET-MAD alone, about three times as hard and from another seed. In rev-vdW-DF2 its top was over 0.1 eV lower (about 14% of a typical barrier) in 24, and that much higher in 11. Only 10 of the lower ones were converged saddles that lead to the products, and those were at most 0.5 eV lower.", "As a test of the program alone, VASP made r²SCAN+rVV10 single points on the same structures for 1099 steps of smaller fragments without spin. Its barriers differed from our DFT code's by a mean 0.004 eV (0.6% of their mean size), and by at most 0.03."], "outcome": "The top is a saddle that was converged on DFT's forces, with a negative curvature along its mode. DFT relaxations from its two sides gave the structures before and after it. Those could stop at 0.05 eV/Å, so either may be a shelf and no true minimum.", "top_above_the_reactants_eV": {"rev-vdW-DF2": 1.42, "r²SCAN+rVV10": 1.51, "optB88-vdW": 1.47, "RPBE": 1.45, "range": "0.09 eV, 6% of their mean size (0.09 eV without RPBE)"}, "reaction_energy_eV": {"rev-vdW-DF2": 0.49, "r²SCAN+rVV10": 0.49, "optB88-vdW": 0.49, "RPBE": 0.5, "range": "0.01 eV, 2% of their mean size (0.00 eV without RPBE)", "signs": "agree"}, "rates": {"about": "By transition-state theory, at kT/h over the highest in free energy of the top and the two sides, with no tunnelling, diffusion or count of equivalent paths. Where two fragments meet, a constant is per site, and is to be multiplied by both coverages. The adsorbate's atoms vibrate harmonically on a rigid slab, with imaginary modes and those under 50 cm⁻¹ raised to that, which understates the entropy of what is loosely bound.", "°C": [200, 300, 400], "forward": {"rev-vdW-DF2_zero_point_change_to_the_top_eV": -0.12, "rev-vdW-DF2_prefactor_over_the_top_at_300_°C_per_s": "9.8e+12", "log10_rate_constant_per_s": {"rev-vdW-DF2": [-0.9, 1.6, 3.4], "r²SCAN+rVV10": [-1.9, 0.8, 2.6], "optB88-vdW": [-1.5, 1.1, 2.9], "RPBE": [-1.2, 1.3, 3.1], "range": [1.0, 0.8, 0.8], "range_without_RPBE": [1.0, 0.8, 0.8]}}, "backward": {"rev-vdW-DF2_zero_point_change_to_the_top_eV": -0.13, "rev-vdW-DF2_prefactor_over_the_top_at_300_°C_per_s": "5.8e+12", "log10_rate_constant_per_s": {"rev-vdW-DF2": [4.3, 5.8, 6.9], "r²SCAN+rVV10": [3.2, 4.9, 6.1], "optB88-vdW": [3.7, 5.3, 6.4], "RPBE": [4.0, 5.6, 6.7], "range": [1.1, 0.9, 0.8], "range_without_RPBE": [1.1, 0.9, 0.8]}}}, "in_rev-vdW-DF2": {"apart": {"CHCCHCHCHO*": "C to 3 Mo (×3); C to 1 Mo (×2); H to 1 Mo; O to 2 Mo", "O*": "O to 3 Mo", "CHCCHCHCO*": "C to 3 Mo (×3); C to 1 Mo (×2); O to 2 Mo", "OH*": "O to 3 Mo"}, "along_the_path": {"before": {"eV_against_the_top_on_the_structures_mesh": -1.07, "parting_C8–H9_Å": 1.12, "forming_H9–O11_Å": 2.28, "bonded": "C to 3 Mo (×2); C to 1 Mo (×2); C to 2 Mo; O to 2 Mo; O to 3 Mo"}, "top": {"eV_against_the_top_on_the_structures_mesh": 0.0, "parting_C8–H9_Å": 1.59, "forming_H9–O11_Å": 1.29, "bonded": "C to 3 Mo (×3); C to 1 Mo (×2); H to 1 Mo; O to 2 Mo; O to 3 Mo"}, "after": {"eV_against_the_top_on_the_structures_mesh": -0.82, "parting_C8–H9_Å": 3.26, "forming_H9–O11_Å": 0.97, "bonded": "C to 3 Mo (×3); C to 1 Mo (×2); O to 2 Mo; O to 3 Mo"}}, "at_the_top": {"bonds_to_the_slab_Å": {"C1–Mo(s)": [2.22, 2.23, 2.29], "C3–Mo(s)": [2.14, 2.28, 2.3], "C4–Mo(s)": [2.37], "C6–Mo(s)": [2.4], "C8–Mo(s)": [2.16, 2.45, 2.67], "H9–Mo(s)": [1.97], "O10–Mo(s)": [2.16, 2.22], "O11–Mo(s)": [2.07, 2.18, 2.23]}, "own_bonds_Å": {"C1–C3": 1.45, "C3–C4": 1.44, "C4–C6": 1.41, "C6–C8": 1.43, "C8–O10": 1.41}, "bader_charge_e": -2.99, "bader_charges_e": {"C1": -0.63, "C3": -0.57, "C4": -0.09, "C6": -0.1, "C8": 0.02, "O10": -1.07, "O11": -1.09}, "work_function_eV": {"clean": 4.84, "with_it": 4.38}, "d_band_centre_of_the_bonded_atoms_when_clean_eV": -0.21, "largest_move_of_a_slab_atom_Å": 0.27, "wavenumbers_cm-1": "1585i 178 206 236 299 308 324 336 348 377 407 416 455 473 503 537 669 723 790 847 879 937 1001 1038 1101 1182 1255 1375 1401 1448 2961 3042 3055", "structure_Å": "C1 0.00 0.00 1.52; H2 0.02 -0.53 2.48; C3 -0.08 1.44 1.53; C4 0.31 2.47 2.46; H5 1.15 2.28 3.14; C6 -0.34 3.72 2.52; H7 0.09 4.50 3.15; C8 -1.46 4.09 1.71; H9 -2.75 3.17 1.82; O10 -1.79 5.45 1.71; O11 -3.82 2.56 1.40; Mo(s) -0.40 -1.73 0.08; Mo(s) -1.46 0.79 0.03; Mo(s) 1.46 0.74 0.01; Mo(s) 0.34 3.31 0.25; Mo(s) -2.36 3.34 -0.10; Mo(s) -0.47 5.95 0.07; Mo(s) -3.22 6.03 0.11; Mo(s) -4.06 0.84 0.09; Mo(s) -5.11 3.47 0.06"}}, "run_times": ["a search for a fragment's poses with the learned potential PET-MAD (74 atoms): 608 s on 16 vCPUs (AMD EPYC).", "a search for a step's saddles with the learned potential PET-MAD (75 atoms): 776 s on 16 vCPUs (AMD EPYC).", "rev-vdW-DF2 search for a saddle and its ends in our DFT code, with the learned potential PET-MAD choosing the steps (75 atoms): 745 s on 16 vCPUs (AMD EPYC).", "rev-vdW-DF2 relaxation of a slab in our DFT code (64 atoms): 29 s on 16 vCPUs (AMD EPYC).", "rev-vdW-DF2 single point on a slab in our DFT code, with a search for lower electronic states, 3 runs (64 to 75 atoms): 19 to 435 s each on 16 vCPUs (AMD EPYC).", "r²SCAN+rVV10 single point on a slab in our DFT code, with a search for lower electronic states, 2 runs (64 to 75 atoms): 123 to 193 s each on 16 vCPUs (AMD EPYC).", "optB88-vdW single point on a slab in our DFT code, with a search for lower electronic states, 2 runs (64 to 75 atoms): 37 to 79 s each on 16 vCPUs (AMD EPYC).", "RPBE single point on a slab in our DFT code, with a search for lower electronic states, 2 runs (64 to 75 atoms): 32 to 59 s each on 16 vCPUs (AMD EPYC).", "searches for saddles and their ends with a learned potential, and not DFT (75 atoms): 20 s on one shared H100.", "rev-vdW-DF2 force constants of an adsorbate by finite differences in our DFT code, 2 runs (75 atoms): 535 to 686 s each on 16 vCPUs (AMD EPYC)."]}